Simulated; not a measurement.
{"formula": "Gd4BCl5", "space_group": "C2/m", "property": "magnetic ground state among collinear orders", "method": {"name": "r²SCAN+rVV10", "program": "dft", "known_error": "On compounds whose moments are Gd's in our tests, it told rightly whether a magnet has a net moment or is an antiferromagnet in 74 of 88, and gave a net moment to 14 of the 68 antiferromagnets. Its competing phases and elements may have used any of our builds. Put on one zero, their energies agreed within 0.13 meV per atom in nine of ten, but about one magnetic run in fifty ended in another state."}, "notes": ["The moments are spins alone, and a site's is that within a sphere whose radius is about 0.4 of its atom's shortest bond.", "A label such as Gd1 counts that element's sites, in the structure's order.", "Without a U, r²SCAN+rVV10 can turn an insulating oxide or halide with moments into a metal."], "caution": "Some of these results are doubtful; see the notes after them.", "values": {"magnetic_order": "antiferromagnetic", "kind_of_order_is_decided_in_this_method": true, "net_moment_μB_per_formula_unit": 0.0, "site_moments_μB": {"Gd1": [7.08, -7.08], "Gd2": [7.06, -7.06], "B": [0.26, -0.26]}, "list_of_orders": [{"order": "the ground state's order (spins opposed in none of the Gd2–Gd2 pairs at 3.46 Å, all at 4.38 Å, all of the Gd1–Gd1 pairs at 4.47 Å, all of the Gd2–Gd2 pairs at 5.82 Å and all of the Gd1–Gd2 pairs at 5.85 Å)", "energy_meV_per_magnetic_atom": -7.3}, {"order": "spins opposed in none of the Gd2–Gd2 pairs at 3.46 Å, none at 4.38 Å, all of the Gd1–Gd1 pairs at 4.47 Å, none of the Gd2–Gd2 pairs at 5.82 Å and all of the Gd1–Gd2 pairs at 5.85 Å", "energy_meV_per_magnetic_atom": -5.1}, {"order": "spins opposed in none of the Gd2–Gd2 pairs at 3.46 Å, all at 4.38 Å, none of the Gd1–Gd1 pairs at 4.47 Å, all of the Gd2–Gd2 pairs at 5.82 Å and none of the Gd1–Gd2 pairs at 5.85 Å", "energy_meV_per_magnetic_atom": -0.9}, {"order": "parallel spins", "energy_meV_per_magnetic_atom": 0}]}, "structure": {"cell": {"a": 17.156, "b": 3.846, "c": 7.83, "beta": 105.02}, "sites": [["Gd", "4i", 0.1512, 0, 0.0878], ["Gd", "4i", 0.501, 0, 0.2221], ["B", "2a", 0, 0, 0], ["Cl", "2c", 0, 0, 0.5], ["Cl", "4i", 0.3289, 0, 0.1627], ["Cl", "4i", 0.3301, 0, 0.6518]], "relaxed_in": "r²SCAN+rVV10", "starting_structure": "a calculated one from the Open Quantum Materials Database"}, "ground_state": {"method": "r²SCAN+rVV10", "program": "dft", "energy_above_hull_meV_per_atom": 0}, "notes_on_the_results": {"notes": ["By their coarse meshes of k-points, the list's energies can be several meV off.", "Spins are parallel out to 3.85 Å, and opposed in all of the Gd2–Gd2 pairs at 4.36 Å and in all of the Gd1–Gd1 pairs at 4.42 Å. The pairs that Cl bridges at over 140° are Gd–Cl–Gd at 5.82 Å (178 to 180°), all opposed.", "This is the lowest state found from 26 collinear starts. The list's distances and energies, per Gd, are from rougher runs with fewer k-points, on the structure relaxed from parallel spins. With the two compared states relaxed and with the full k-points, this state lies 9.6 meV per Gd below parallel spins. The list leaves out further states, from +11.0 up.", "r²SCAN+rVV10 can choose the wrong magnetic order in a metal."]}}